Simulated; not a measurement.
{"material": "monolayer ZrS₂ on NiAl(110)", "family": "contacts to monolayer semiconductors", "design": {"channel": "ZrS2", "contact": "NiAl", "face": null}, "system": "monolayer ZrS₂ on NiAl(110)", "channel": "ZrS₂", "contact": "NiAl", "contact_structure": "B2", "contact_face": "(110)", "method": "One unstrained sheet on a slab of the contact, relaxed in r²SCAN+rVV10 by our DFT code, with 0.1 eV of Gaussian smearing, from a structure that the learned potential PET-MAD had chosen and relaxed. The free sheet's HSE06 band edges, with spin–orbit shifts from r²SCAN in VASP, are placed by the electrostatic potential at the sheet's innermost atoms. The values are the cells' weighted mean.", "check_against_measurements": {"summary": "Against published spectra of 18 monolayers on clean conductors (such as those of Bruix et al.), hole barriers were 0.20 eV off (root mean square, and 0.64 at worst), and the change from one channel to another 0.13 eV off, while three monolayer transistors' electron barriers (Xing et al. and Liu et al.) were 0.16 to 0.63 eV under the calculated ones. The change from one contact to another is much less sure: in those spectra it was 0.23 eV off, no better than predicting no change (0.20), and in devices, mostly of thicker flakes that were calculated as one sheet, it was 0.34 eV off against 0.42, a gain that rests on one laboratory's series, with only 5 of 14 large calculated changes measured at half their size or more. One more measured contact gave no result, as its relaxation didn't settle. A later comparison, with one spectrum each of MoSSe, WSSe, PtTe₂, phosphorene, arsenene and PbI₂ (such as that of Sakano et al.), was worse: their hole barriers were 0.38 eV off (0.73 for phosphorene), and a change of channel 0.41 eV, against 0.73 for predicting none. Beyond those, only the dichalcogenides of Mo and W, PtSe₂, InSe and GaSe were compared. The other properties, the metallic compounds and most of the other contacts weren't.", "properties": {"electron barrier": {"bar": "missed, with an error of 0.23 eV in a change of contact in spectra, against 0.20 for predicting no change, though it met the bar in devices and, over all the spectra, for a change of channel", "least_change_taken_as_resolved": "0.45 eV"}, "hole barrier": {"bar": "missed, with an error of 0.23 eV in a change of contact in spectra, against 0.20 for predicting no change, though it met the bar in devices and, over all the spectra, for a change of channel", "least_change_taken_as_resolved": "0.45 eV"}}, "failed": {"a barrier's change between two contacts, against spectra": "an error in a change of 0.23 eV, against a bar of 0.40 and 0.20 for predicting no change, though it beat that against devices"}}, "limits": "This is an ideal, clean and static contact to an undoped sheet, unlike a metal that is evaporated straight onto one. The free sheet's edges are moved rigidly, which leaves out the contact's screening of the gap and the mixing of their states. Barriers read from transistors can be far lower. Only pure Fe, Co and Ni have spin, and no charge density wave is looked for, though a contact's free top layer can relax into one. The sheet can shift one thin slab's work function by up to about 0.3 eV.", "caution": "Some of these results are doubtful; see the notes after them.", "definitions": "The electron barrier is the sheet's conduction edge less the Fermi level, and the hole barrier the Fermi level less its valence edge. The spacing is between the two facing planes of atoms. The work of separation parts the two without letting either relax.", "free_sheet": {"structure": "1T", "lattice_A": [3.678, 3.678], "ionisation_energy_eV": 7.059, "electron_affinity_eV": 5.073}, "values": {"electron_barrier_eV": 0.366, "hole_barrier_eV": 1.62, "work_function_of_slab_underside_eV": 4.904, "vacuum_level_change_on_adding_sheet_eV": 0.273, "rigid_work_of_separation_J_per_m2": 0.897, "spacing_between_outer_planes_A": 2.244}, "cells": [{"contact_thickness": "5 planes", "contact_strains": [0.0353, -0.0196], "area_A2": 93.73, "weight": 0.5, "values": {"electron_barrier_eV": 0.365, "hole_barrier_eV": 1.621, "work_function_of_slab_underside_eV": 4.903, "vacuum_level_change_on_adding_sheet_eV": 0.273, "rigid_work_of_separation_J_per_m2": 0.902, "spacing_between_outer_planes_A": 2.246}, "largest_force_eV_per_A": 0.036, "structure_from_learned_potential": {"cell_A": [[-1.839, 9.556, 0.0], [-9.195, -3.185, 0.0], [0.0, 0.0, 27.492]], "symbols": ["Zr", "S", "S", "Zr", "S", "S", "Zr", "S", "S", "Zr", "S", "S", "Zr", "S", "S", "Zr", "S", "S", "Zr", "S", "S", "Zr", "S", "S", "Al", "Al", "Al", "Al", "Al", "Al", "Al", "Al", "Ni", "Ni", "Ni", "Ni", "Ni", "Ni", "Ni", "Ni", "Al", "Al", "Al", "Al", "Al", "Al", "Al", "Al", "Ni", "Ni", "Ni", "Ni", "Ni", "Ni", "Ni", "Ni", "Al", "Al", "Al", "Al", "Al", "Al", "Al", "Al", "Ni", "Ni", "Ni", "Ni", "Ni", "Ni", "Ni", "Ni", "Al", "Al", "Al", "Al", "Al", "Al", "Al", "Al", "Ni", "Ni", "Ni", "Ni", "Ni", "Ni", "Ni", "Ni", "Al", "Al", "Al", "Al", "Al", "Al", "Al", "Al", "Ni", "Ni", "Ni", "Ni", "Ni", "Ni", "Ni", "Ni"], "positions_A": [[-8.707, 7.372, 19.033], [-8.677, 9.498, 20.476], [-6.873, 8.446, 17.558], [-10.557, 10.605, 19.125], [-10.566, 12.794, 20.401], [-8.722, 11.626, 17.498], [-5.004, 7.403, 19.074], [-5.032, 9.544, 20.488], [-3.288, 8.536, 17.434], [-6.865, 10.593, 19.037], [-6.885, 12.732, 20.418], [-5.004, 11.629, 17.498], [-8.695, 13.796, 18.955], [-8.704, 15.869, 20.448], [-6.818, 14.919, 17.454], [-1.34, 7.386, 18.849], [-1.348, 9.453, 20.392], [0.52, 8.463, 17.351], [-3.195, 10.585, 19.058], [-3.215, 12.714, 20.492], [-1.335, 11.699, 17.585], [-5.021, 13.785, 19.009], [-4.956, 15.914, 20.408], [-3.144, 14.718, 17.45], [-4.566, -1.587, 15.176], [-8.511, -0.409, 15.179], [0.001, 0.021, 15.059], [-3.906, 1.195, 15.137], [-7.834, 2.377, 15.147], [-3.222, 3.957, 15.081], [-7.117, 5.178, 15.088], [-2.53, 6.777, 15.083], [-6.202, 0.406, 15.008], [-10.158, 1.65, 15.172], [-1.628, 2.002, 15.009], [-5.539, 3.195, 14.986], [-9.416, 4.42, 15.123], [-4.815, 5.888, 15.186], [-6.88, -2.401, 15.0], [-2.237, -0.835, 15.12], [-4.483, 7.366, 13.12], [-6.552, -0.995, 13.12], [-9.08, 5.773, 13.12], [-1.954, 0.597, 13.12], [-5.862, 1.792, 13.12], [-1.264, 3.384, 13.12], [-5.172, 4.579, 13.12], [-9.77, 2.986, 13.12], [-4.253, -0.199, 13.095], [-8.161, 0.995, 13.095], [-8.85, -1.792, 13.095], [-3.563, 2.588, 13.095], [-7.471, 3.783, 13.095], [-2.874, 5.375, 13.095], [-6.782, 6.57, 13.095], [-2.184, 8.162, 13.095], [-2.529, 6.769, 11.091], [-4.598, -1.593, 11.091], [-7.126, 5.176, 11.091], [0.0, 0.0, 11.091], [-3.908, 1.194, 11.091], [-8.506, -0.398, 11.091], [-3.218, 3.982, 11.091], [-7.816, 2.389, 11.091], [-2.299, -0.796, 11.091], [-6.207, 0.398, 11.091], [-6.896, -2.389, 11.091], [-1.609, 1.991, 11.091], [-5.517, 3.185, 11.091], [-10.115, 1.593, 11.091], [-4.828, 5.972, 11.091], [-9.425, 4.38, 11.091], [-9.77, 2.986, 9.058], [-4.483, 7.366, 9.058], [-5.172, 4.579, 9.058], [-9.08, 5.773, 9.058], [-1.954, 0.597, 9.058], [-6.552, -0.995, 9.058], [-1.264, 3.384, 9.058], [-5.862, 1.792, 9.058], [-2.184, 8.162, 9.107], [-4.253, -0.199, 9.107], [-6.782, 6.57, 9.107], [-8.85, -1.792, 9.107], [-3.563, 2.588, 9.107], [-8.161, 0.995, 9.107], [-2.874, 5.375, 9.107], [-7.471, 3.783, 9.107], [-7.816, 2.389, 7.0], [-2.529, 6.769, 7.0], [-3.218, 3.982, 7.0], [-7.126, 5.176, 7.0], [-11.034, 6.371, 7.0], [-6.437, 7.963, 7.0], [-8.506, -0.398, 7.0], [-3.908, 1.194, 7.0], [-9.425, 4.38, 7.136], [-2.299, -0.796, 7.136], [-4.828, 5.972, 7.136], [-6.896, -2.389, 7.136], [-1.609, 1.991, 7.136], [-6.207, 0.398, 7.136], [-10.115, 1.593, 7.136], [-5.517, 3.185, 7.136]]}, "structure_after_dft": {"cell_A": [[-1.839, 9.556, 0.0], [-9.195, -3.185, 0.0], [0.0, 0.0, 27.492]], "symbols": ["Zr", "S", "S", "Zr", "S", "S", "Zr", "S", "S", "Zr", "S", "S", "Zr", "S", "S", "Zr", "S", "S", "Zr", "S", "S", "Zr", "S", "S", "Al", "Al", "Al", "Al", "Al", "Al", "Al", "Al", "Ni", "Ni", "Ni", "Ni", "Ni", "Ni", "Ni", "Ni", "Al", "Al", "Al", "Al", "Al", "Al", "Al", "Al", "Ni", "Ni", "Ni", "Ni", "Ni", "Ni", "Ni", "Ni", "Al", "Al", "Al", "Al", "Al", "Al", "Al", "Al", "Ni", "Ni", "Ni", "Ni", "Ni", "Ni", "Ni", "Ni", "Al", "Al", "Al", "Al", "Al", "Al", "Al", "Al", "Ni", "Ni", "Ni", "Ni", "Ni", "Ni", "Ni", "Ni", "Al", "Al", "Al", "Al", "Al", "Al", "Al", "Al", "Ni", "Ni", "Ni", "Ni", "Ni", "Ni", "Ni", "Ni"], "positions_A": [[-8.519, 7.458, 18.969], [-8.494, 9.613, 20.347], [-6.681, 8.501, 17.491], [-10.382, 10.717, 19.002], [-10.399, 12.894, 20.229], [-8.512, 11.716, 17.302], [-4.825, 7.486, 19.056], [-4.857, 9.669, 20.367], [-3.191, 8.611, 17.29], [-6.68, 10.689, 18.902], [-6.72, 12.809, 20.282], [-4.769, 11.729, 17.301], [-8.525, 13.882, 18.813], [-8.524, 15.926, 20.363], [-6.621, 15.044, 17.397], [-1.17, 7.457, 18.605], [-1.174, 9.501, 20.236], [0.716, 8.595, 17.17], [-2.994, 10.66, 18.938], [-3.013, 12.786, 20.367], [-1.12, 11.776, 17.486], [-4.836, 13.885, 18.938], [-4.742, 16.009, 20.294], [-2.998, 14.734, 17.344], [-4.569, -1.581, 15.162], [-8.522, -0.408, 15.16], [-0.013, 0.025, 15.076], [-3.91, 1.183, 15.118], [-7.849, 2.386, 15.114], [-3.234, 3.955, 15.094], [-7.086, 5.169, 15.088], [-2.52, 6.79, 15.09], [-6.211, 0.427, 15.002], [-10.156, 1.658, 15.158], [-1.66, 2.01, 15.061], [-5.554, 3.176, 15.021], [-9.424, 4.446, 15.153], [-4.789, 5.883, 15.186], [-6.885, -2.436, 15.043], [-2.234, -0.828, 15.104], [-4.483, 7.366, 13.129], [-6.552, -0.995, 13.129], [-9.08, 5.773, 13.129], [-1.954, 0.597, 13.129], [-5.862, 1.792, 13.129], [-1.264, 3.384, 13.129], [-5.172, 4.579, 13.129], [-9.77, 2.986, 13.129], [-4.253, -0.199, 13.142], [-8.161, 0.995, 13.142], [-8.85, -1.792, 13.142], [-3.563, 2.588, 13.142], [-7.471, 3.783, 13.142], [-2.874, 5.375, 13.142], [-6.782, 6.57, 13.142], [-2.184, 8.162, 13.142], [-2.529, 6.769, 11.129], [-4.598, -1.593, 11.129], [-7.126, 5.176, 11.129], [0.0, 0.0, 11.129], [-3.908, 1.194, 11.129], [-8.506, -0.398, 11.129], [-3.218, 3.982, 11.129], [-7.816, 2.389, 11.129], [-2.299, -0.796, 11.118], [-6.207, 0.398, 11.118], [-6.896, -2.389, 11.118], [-1.609, 1.991, 11.118], [-5.517, 3.185, 11.118], [-10.115, 1.593, 11.118], [-4.828, 5.972, 11.118], [-9.425, 4.38, 11.118], [-9.77, 2.986, 9.11], [-4.483, 7.366, 9.11], [-5.172, 4.579, 9.11], [-9.08, 5.773, 9.11], [-1.954, 0.597, 9.11], [-6.552, -0.995, 9.11], [-1.264, 3.384, 9.11], [-5.862, 1.792, 9.11], [-2.184, 8.162, 9.132], [-4.253, -0.199, 9.132], [-6.782, 6.57, 9.132], [-8.85, -1.792, 9.132], [-3.563, 2.588, 9.132], [-8.161, 0.995, 9.132], [-2.874, 5.375, 9.132], [-7.471, 3.783, 9.132], [-7.816, 2.389, 7.03], [-2.529, 6.769, 7.03], [-3.218, 3.982, 7.03], [-7.126, 5.176, 7.03], [-11.034, 6.371, 7.03], [-6.437, 7.963, 7.03], [-8.506, -0.398, 7.03], [-3.908, 1.194, 7.03], [-9.425, 4.38, 7.21], [-2.299, -0.796, 7.21], [-4.828, 5.972, 7.21], [-6.896, -2.389, 7.21], [-1.609, 1.991, 7.21], [-6.207, 0.398, 7.21], [-10.115, 1.593, 7.21], [-5.517, 3.185, 7.21]]}}, {"contact_thickness": "6 planes", "contact_strains": [0.0353, -0.0196], "area_A2": 93.73, "weight": 0.5, "values": {"electron_barrier_eV": 0.368, "hole_barrier_eV": 1.618, "work_function_of_slab_underside_eV": 4.904, "vacuum_level_change_on_adding_sheet_eV": 0.274, "rigid_work_of_separation_J_per_m2": 0.892, "spacing_between_outer_planes_A": 2.243}, "largest_force_eV_per_A": 0.032, "structure_from_learned_potential": {"cell_A": [[-1.839, 9.556, 0.0], [-9.195, -3.185, 0.0], [0.0, 0.0, 29.507]], "symbols": ["Zr", "S", "S", "Zr", "S", "S", "Zr", "S", "S", "Zr", "S", "S", "Zr", "S", "S", "Zr", "S", "S", "Zr", "S", "S", "Zr", "S", "S", "Al", "Al", "Al", "Al", "Al", "Al", "Al", "Al", "Ni", "Ni", "Ni", "Ni", "Ni", "Ni", "Ni", "Ni", "Al", "Al", "Al", "Al", "Al", "Al", "Al", "Al", "Ni", "Ni", "Ni", "Ni", "Ni", "Ni", "Ni", "Ni", "Al", "Al", "Al", "Al", "Al", "Al", "Al", "Al", "Ni", "Ni", "Ni", "Ni", "Ni", "Ni", "Ni", "Ni", "Al", "Al", "Al", "Al", "Al", "Al", "Al", "Al", "Ni", "Ni", "Ni", "Ni", "Ni", "Ni", "Ni", "Ni", "Al", "Al", "Al", "Al", "Al", "Al", "Al", "Al", "Ni", "Ni", "Ni", "Ni", "Ni", "Ni", "Ni", "Ni", "Al", "Al", "Al", "Al", "Al", "Al", "Al", "Al", "Ni", "Ni", "Ni", "Ni", "Ni", "Ni", "Ni", "Ni"], "positions_A": [[-8.697, 7.375, 21.051], [-8.665, 9.503, 22.489], [-6.865, 8.446, 19.572], [-10.545, 10.609, 21.139], [-10.558, 12.797, 22.416], [-8.713, 11.633, 19.51], [-4.994, 7.406, 21.09], [-5.024, 9.55, 22.5], [-3.279, 8.539, 19.448], [-6.855, 10.596, 21.045], [-6.874, 12.733, 22.432], [-4.99, 11.634, 19.507], [-8.686, 13.8, 20.974], [-8.694, 15.874, 22.466], [-6.81, 14.923, 19.47], [-1.331, 7.389, 20.864], [-1.341, 9.456, 22.408], [0.531, 8.467, 19.368], [-3.186, 10.59, 21.072], [-3.204, 12.718, 22.507], [-1.324, 11.702, 19.601], [-5.012, 13.788, 21.024], [-4.947, 15.916, 22.422], [-3.135, 14.721, 19.465], [-4.565, -1.587, 17.191], [-8.513, -0.408, 17.195], [0.002, 0.021, 17.076], [-3.906, 1.195, 17.152], [-7.835, 2.378, 17.162], [-3.223, 3.957, 17.098], [-7.118, 5.179, 17.105], [-2.531, 6.778, 17.099], [-6.202, 0.406, 17.025], [-10.158, 1.65, 17.188], [-1.629, 2.002, 17.028], [-5.539, 3.194, 17.004], [-9.417, 4.418, 17.137], [-4.815, 5.887, 17.202], [-6.881, -2.4, 17.017], [-2.236, -0.832, 17.133], [-4.483, 7.366, 15.138], [-6.552, -0.995, 15.138], [-9.08, 5.773, 15.138], [-1.954, 0.597, 15.138], [-5.862, 1.792, 15.138], [-1.264, 3.384, 15.138], [-5.172, 4.579, 15.138], [-9.77, 2.986, 15.138], [-4.253, -0.199, 15.113], [-8.161, 0.995, 15.113], [-8.85, -1.792, 15.113], [-3.563, 2.588, 15.113], [-7.471, 3.783, 15.113], [-2.874, 5.375, 15.113], [-6.782, 6.57, 15.113], [-2.184, 8.162, 15.113], [-2.529, 6.769, 13.106], [-4.598, -1.593, 13.106], [-7.126, 5.176, 13.106], [0.0, 0.0, 13.106], [-3.908, 1.194, 13.106], [-8.506, -0.398, 13.106], [-3.218, 3.982, 13.106], [-7.816, 2.389, 13.106], [-2.299, -0.796, 13.118], [-6.207, 0.398, 13.118], [-6.896, -2.389, 13.118], [-1.609, 1.991, 13.118], [-5.517, 3.185, 13.118], [-10.115, 1.593, 13.118], [-4.828, 5.972, 13.118], [-9.425, 4.38, 13.118], [-9.77, 2.986, 11.096], [-4.483, 7.366, 11.096], [-5.172, 4.579, 11.096], [-9.08, 5.773, 11.096], [-1.954, 0.597, 11.096], [-6.552, -0.995, 11.096], [-1.264, 3.384, 11.096], [-5.862, 1.792, 11.096], [-2.184, 8.162, 11.081], [-4.253, -0.199, 11.081], [-6.782, 6.57, 11.081], [-8.85, -1.792, 11.081], [-3.563, 2.588, 11.081], [-8.161, 0.995, 11.081], [-2.874, 5.375, 11.081], [-7.471, 3.783, 11.081], [-7.816, 2.389, 9.056], [-2.529, 6.769, 9.056], [-3.218, 3.982, 9.056], [-7.126, 5.176, 9.056], [-11.034, 6.371, 9.056], [-6.437, 7.963, 9.056], [-8.506, -0.398, 9.056], [-3.908, 1.194, 9.056], [-9.425, 4.38, 9.108], [-2.299, -0.796, 9.108], [-4.828, 5.972, 9.108], [-6.896, -2.389, 9.108], [-1.609, 1.991, 9.108], [-6.207, 0.398, 9.108], [-10.115, 1.593, 9.108], [-5.517, 3.185, 9.108], [-5.862, 1.792, 7.0], [-9.77, 2.986, 7.0], [-1.264, 3.384, 7.0], [-5.172, 4.579, 7.0], [-9.08, 5.773, 7.0], [-4.483, 7.366, 7.0], [-6.552, -0.995, 7.0], [-1.954, 0.597, 7.0], [-7.471, 3.783, 7.135], [-2.184, 8.162, 7.135], [-2.874, 5.375, 7.135], [-6.782, 6.57, 7.135], [-8.85, -1.792, 7.135], [-4.253, -0.199, 7.135], [-8.161, 0.995, 7.135], [-3.563, 2.588, 7.135]]}, "structure_after_dft": {"cell_A": [[-1.839, 9.556, 0.0], [-9.195, -3.185, 0.0], [0.0, 0.0, 29.507]], "symbols": ["Zr", "S", "S", "Zr", "S", "S", "Zr", "S", "S", "Zr", "S", "S", "Zr", "S", "S", "Zr", "S", "S", "Zr", "S", "S", "Zr", "S", "S", "Al", "Al", "Al", "Al", "Al", "Al", "Al", "Al", "Ni", "Ni", "Ni", "Ni", "Ni", "Ni", "Ni", "Ni", "Al", "Al", "Al", "Al", "Al", "Al", "Al", "Al", "Ni", "Ni", "Ni", "Ni", "Ni", "Ni", "Ni", "Ni", "Al", "Al", "Al", "Al", "Al", "Al", "Al", "Al", "Ni", "Ni", "Ni", "Ni", "Ni", "Ni", "Ni", "Ni", "Al", "Al", "Al", "Al", "Al", "Al", "Al", "Al", "Ni", "Ni", "Ni", "Ni", "Ni", "Ni", "Ni", "Ni", "Al", "Al", "Al", "Al", "Al", "Al", "Al", "Al", "Ni", "Ni", "Ni", "Ni", "Ni", "Ni", "Ni", "Ni", "Al", "Al", "Al", "Al", "Al", "Al", "Al", "Al", "Ni", "Ni", "Ni", "Ni", "Ni", "Ni", "Ni", "Ni"], "positions_A": [[-8.486, 7.508, 21.0], [-8.447, 9.664, 22.345], [-6.651, 8.526, 19.501], [-10.341, 10.76, 20.993], [-10.357, 12.929, 22.238], [-8.461, 11.774, 19.287], [-4.792, 7.511, 21.069], [-4.818, 9.706, 22.369], [-3.149, 8.641, 19.301], [-6.625, 10.742, 20.888], [-6.682, 12.846, 22.294], [-4.72, 11.762, 19.296], [-8.475, 13.914, 20.826], [-8.488, 15.968, 22.381], [-6.592, 15.082, 19.408], [-1.144, 7.471, 20.637], [-1.138, 9.537, 22.246], [0.735, 8.625, 19.188], [-2.96, 10.705, 20.947], [-2.966, 12.83, 22.37], [-1.076, 11.81, 19.498], [-4.796, 13.905, 20.929], [-4.711, 16.039, 22.306], [-2.96, 14.779, 19.342], [-4.567, -1.578, 17.174], [-8.518, -0.409, 17.17], [-0.008, 0.024, 17.093], [-3.906, 1.18, 17.121], [-7.849, 2.385, 17.119], [-3.236, 3.954, 17.105], [-7.08, 5.168, 17.103], [-2.518, 6.79, 17.096], [-6.207, 0.421, 17.004], [-10.153, 1.661, 17.157], [-1.657, 2.011, 17.077], [-5.556, 3.164, 17.042], [-9.416, 4.445, 17.142], [-4.785, 5.887, 17.193], [-6.88, -2.436, 17.052], [-2.231, -0.826, 17.108], [-4.483, 7.366, 15.138], [-6.552, -0.995, 15.138], [-9.08, 5.773, 15.138], [-1.954, 0.597, 15.138], [-5.862, 1.792, 15.138], [-1.264, 3.384, 15.138], [-5.172, 4.579, 15.138], [-9.77, 2.986, 15.138], [-4.253, -0.199, 15.154], [-8.161, 0.995, 15.154], [-8.85, -1.792, 15.154], [-3.563, 2.588, 15.154], [-7.471, 3.783, 15.154], [-2.874, 5.375, 15.154], [-6.782, 6.57, 15.154], [-2.184, 8.162, 15.154], [-2.529, 6.769, 13.135], [-4.598, -1.593, 13.135], [-7.126, 5.176, 13.135], [0.0, 0.0, 13.135], [-3.908, 1.194, 13.135], [-8.506, -0.398, 13.135], [-3.218, 3.982, 13.135], [-7.816, 2.389, 13.135], [-2.299, -0.796, 13.139], [-6.207, 0.398, 13.139], [-6.896, -2.389, 13.139], [-1.609, 1.991, 13.139], [-5.517, 3.185, 13.139], [-10.115, 1.593, 13.139], [-4.828, 5.972, 13.139], [-9.425, 4.38, 13.139], [-9.77, 2.986, 11.132], [-4.483, 7.366, 11.132], [-5.172, 4.579, 11.132], [-9.08, 5.773, 11.132], [-1.954, 0.597, 11.132], [-6.552, -0.995, 11.132], [-1.264, 3.384, 11.132], [-5.862, 1.792, 11.132], [-2.184, 8.162, 11.114], [-4.253, -0.199, 11.114], [-6.782, 6.57, 11.114], [-8.85, -1.792, 11.114], [-3.563, 2.588, 11.114], [-8.161, 0.995, 11.114], [-2.874, 5.375, 11.114], [-7.471, 3.783, 11.114], [-7.816, 2.389, 9.11], [-2.529, 6.769, 9.11], [-3.218, 3.982, 9.11], [-7.126, 5.176, 9.11], [-11.034, 6.371, 9.11], [-6.437, 7.963, 9.11], [-8.506, -0.398, 9.11], [-3.908, 1.194, 9.11], [-9.425, 4.38, 9.135], [-2.299, -0.796, 9.135], [-4.828, 5.972, 9.135], [-6.896, -2.389, 9.135], [-1.609, 1.991, 9.135], [-6.207, 0.398, 9.135], [-10.115, 1.593, 9.135], [-5.517, 3.185, 9.135], [-5.862, 1.792, 7.029], [-9.77, 2.986, 7.029], [-1.264, 3.384, 7.029], [-5.172, 4.579, 7.029], [-9.08, 5.773, 7.029], [-4.483, 7.366, 7.029], [-6.552, -0.995, 7.029], [-1.954, 0.597, 7.029], [-7.471, 3.783, 7.211], [-2.184, 8.162, 7.211], [-2.874, 5.375, 7.211], [-6.782, 6.57, 7.211], [-8.85, -1.792, 7.211], [-4.253, -0.199, 7.211], [-8.161, 0.995, 7.211], [-3.563, 2.588, 7.211]]}}], "notes_on_the_results": {"known_limit": "For monolayer ZrS₂ on NiAl(110), the barriers depend on where in the sheet its HSE06 edges are lined up. If r²SCAN+rVV10's potential is read at the face that is away from the contact, in place of the innermost atoms, the electron barrier is about 0.32 eV lower, and the hole barrier as much higher, which is 16% of the sheet's gap. Which reading is the better is untested here, so that is an uncertainty, and not a correction. Both come from the same runs of our DFT code, and differ because the contact doesn't shift the potential evenly through the sheet.", "notes": ["some of the sheet's atoms lie about a bond's length from the contact's, so mixed states may lie in its gap"]}, "run_times": ["starting structure from the learned potential PET-MAD, 2 runs (104 to 120 atoms): 55 to 58 s each on 16 vCPUs (AMD EPYC).", "r²SCAN+rVV10 relaxation in our DFT code, 2 runs (104 to 120 atoms): 632 to 924 s each on 60 vCPUs (Intel Xeon).", "r²SCAN+rVV10 single point in our DFT code, 2 runs (104 to 120 atoms): 143 to 287 s each on 60 vCPUs (AMD EPYC, Intel Xeon).", "r²SCAN+rVV10 single points on the whole and its two parts in our DFT code, 2 runs (104 to 120 atoms): 248 to 264 s each on 60 vCPUs (AMD EPYC, Intel Xeon)."]}